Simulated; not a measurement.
{"property": "core-level binding energies and their shifts (XPS)", "surface": "bare TiN(100)", "species": "SiMe3(NC4H8) (trimethyl(pyrrolidino)silane), adsorbed whole. Its N is bonded to 1 Ti of the surface.", "structure_from": "r²SCAN+rVV10 in our DFT code relaxed it, after a search with a learned potential. It's the lowest structure found in which the adsorbate stays whole, and its reactions, which may lead lower, weren't searched for. In that functional it lies at -1.21 eV from the clean slab and the free adsorbate.", "series": ["Core levels after adsorption of trimethylsilyl compounds, Me3SiX, on bare TiN(100), changing the group X", "Core levels after adsorption of SiMe3(NC4H8) on the metals, nitrides and oxides that meet in selective deposition, changing the surface"], "slab": "The slab was cut from the bulk crystal, with 4 atomic layers. The lowest 2 are held at the bulk's places. Here its cell has 52 Ti, 53 N, Si, 7 C and 17 H in all, on 1.16 nm², which makes 0.86 of the added species per nm².", "definition": "A binding energy is the energy that takes one electron out of that atom's core shell, with the other electrons relaxed and the nuclei held, as in the main line of an X-ray photoelectron spectrum (XPS). It counts from the Fermi level. For a shift from a gas, the clean face's work function is added. A shift is this line less the other, so that a positive one is a higher binding energy. Its initial-state part is the change in the depth of the shell's Kohn–Sham level without a hole, and its final-state part is the rest, which is negative where the hole is better screened. Satellites, multiplets and vibrations are left out.", "method": "Plane-wave PAW DFT in VASP 6.6.1, in r²SCAN, RPBE and PBEsol, all on that one structure, with a cutoff of 450 eV, real-space projectors, Gaussian smearing of 0.15 eV, a Γ-centred 3×3 mesh, and the Coulomb kernel cut off across the vacuum. The PAW files are Ti_sv, N_GW, Si_GW, C and H. Each energy is the difference of two self-consistent total energies, with and without the hole (ΔSCF). The hole is spherical and has no spin, and the rest of the core is frozen. The runs have no spin. The electron goes to the Fermi level. Our own classical correction, for a charge and its mirror image with the calculated dipole, takes out the repulsion of the hole's periodic images. Charges are Bader's, from critic2, and count the hole's own. They're only a rough guide to a shift, since a hole makes its atom's basin swell, and the border between two atoms of one element moves easily. So a species' gain of Bader electrons overstates what the hole draws from the slab, most of all where its atom is bonded to the surface. A bond here is a distance within about 0.4 Å of the sum of two covalent radii.", "scale": "The calculation gives only differences, so each functional is made to match one measured line of each element, which no shift depends on: Si 2p3/2 at 107.1 eV in SiH4 gas (our estimate from the 107.3 eV that Ozaki et al., 2016 give for Si 2p, which we take for the doublet's centre); N 1s at 405.52 eV in NH3 gas (as given by Jana and Herbert, 2023); C 1s at 290.84 eV in CH4 gas (as given by Wang and Chong, 2025); Ti 2p3/2 at 453.8 eV from the Fermi level in titanium (as given by the X-Ray Data Booklet).", "known_errors": "Our lab check was on faces of metals, clean and with atoms or small molecules. r²SCAN missed 19 measured shifts of the substrate's own top atoms by 0.07 eV on average, or 20% of their mean size (RPBE by 0.06 eV and PBEsol by 0.06 eV), and by 0.1 at most, and had the right sign in 15 of the 15 of 0.2 eV or more. It missed 34 binding energies by 0.20 eV on average, or 0.05% (RPBE by 0.26 eV and PBEsol by 0.27 eV), and by 0.7 at most. In a change of those from one species or surface to another it missed by 0.29 eV, or 23% of the changes' mean size. That met our own marks. It had no case like this one, with such a species on this sort of substrate, so these values' errors may be larger. The scale of Ti is set in a metallic crystal, and carries over to other materials less well. On such scales r²SCAN's binding energies of gases were off from measurements by -0.1 to +0.1 eV for Sn, -1.2 to -0.3 eV for Ti, -1.1 to -0.3 eV for Cr, +0.3 to +0.4 eV for Fe and +0.2 to +0.9 eV for Co (at most 0.3%), and no other element was tested. A distance between such a line and another element's has that error too, and shifts between like compounds should be surer. On the molecules by which we chose the PAW files, r²SCAN's shifts differed on average from those of all-electron PySCF, whose whole core relaxes, by 0.18 eV for Si (7%; 6 molecules; 0.11 eV in the final-state part alone), 0.04 eV for N (1%; 8 molecules; 0.02 eV in the final-state part alone), 0.05 eV for C (1%; 10 molecules; 0.03 eV in the final-state part alone) and 0.09 eV for Ti (3%; 3 molecules; 0.10 eV in the final-state part alone). In tests on Al, Cu or Ru, a line moved by 0.02 eV on average and 0.07 at most with the holes twice as far apart, at the same coverage (6 holes, in PBEsol); by 0.01 eV on average and 0.02 at most with a finer k-mesh (6 holes, in PBEsol); by 0.04 eV on average and 0.14 at most with a cutoff of 600 eV and exact projectors (6 holes, in r²SCAN). At the top of a tall species the holes' distance moved one by 0.11 eV. No thicker slab of a metal was tested. No shift of a surface species from a free molecule was checked against measurements, and such a one also has the error of the face's vacuum level. The lines are for this coverage, and include the field of the species in the other cells. In three PBEsol tests outside metals, a quarter of the coverage moved a line by 0.14 to 0.37 eV, or 14 to 27% of the species' change to the vacuum level. A line also depends on its structure: bonds 0.02 Å shorter moved one molecule's Hf 4f by 0.22 eV.", "substrate": {"about": "Its own lines are of a hole in a supercell of 128 atoms of the bulk crystal, at the slab's calculated lattice. The scales' crystals have lattices of their own, so even a pure metal's line can differ a little from the one that sets its scale.", "binding_energy_eV": {"Ti 2p3/2": {"r²SCAN": 454.73, "RPBE": 454.75, "PBEsol": 454.76}, "N 1s": {"r²SCAN": 397.22, "RPBE": 397.22, "PBEsol": 397.43}}, "clean_face's_work_function_eV": {"r²SCAN": 2.71, "RPBE": 2.63, "PBEsol": 2.91}, "work_function_with_the_species_in_r²SCAN_eV": 2.01}, "lines": [{"line": "Si 2p3/2", "atom": "Si1", "which_is": "Si in SiMe3(NC4H8), bonded to N and 3 C", "atoms_like_it_with_itself": 1, "bond_lengths_ang": {"N": [1.78], "C": [1.87, 1.87, 1.88]}, "height_over_the_clean_face's_outermost_heavy_atom_ang": 3.3, "doubt": "With a hole in every cell the work function is under 2 eV, so the species probably draws too many electrons. In one such test, putting the holes twice as far apart cut those by 30%, and the line by 0.11 eV.", "binding_energy_eV": {"r²SCAN": 102.53, "RPBE": 102.36, "PBEsol": 102.28}, "shifts": [{"from": "free SiMe3(NC4H8)'s Si bonded to N and 3 C", "eV": {"r²SCAN": -0.46, "RPBE": -0.64, "PBEsol": -0.52}, "initial-state_part_in_r²SCAN_eV": 1.14, "final-state_part_in_r²SCAN_eV": -1.6}], "in_r²SCAN": {"bader_charge_without_and_with_the_hole_e": [2.85, 2.03], "species'_gain_of_bader_electrons_with_the_hole": 0.52, "correction_for_the_hole's_images_already_included_eV": -0.04}}, {"line": "N 1s", "atom": "N2", "which_is": "N in SiMe3(NC4H8), bonded to 2 C and Si, and to Ti of the surface", "atoms_like_it_with_itself": 1, "bond_lengths_ang": {"C": [1.49, 1.5], "Si": [1.78], "surface Ti": [2.62]}, "height_over_the_clean_face's_outermost_heavy_atom_ang": 2.5, "doubt": "With a hole in every cell the work function is under 2 eV, so the species probably draws too many electrons. In one such test, putting the holes twice as far apart cut those by 30%, and the line by 0.11 eV.", "binding_energy_eV": {"r²SCAN": 400.32, "RPBE": 400.2, "PBEsol": 400.25}, "shifts": [{"from": "the substrate's own line", "eV": {"r²SCAN": 3.1, "RPBE": 2.98, "PBEsol": 2.81}, "initial-state_part_in_r²SCAN_eV": 1.41, "final-state_part_in_r²SCAN_eV": 1.69}, {"from": "free SiMe3(NC4H8)'s N bonded to 2 C and Si", "eV": {"r²SCAN": -0.31, "RPBE": -0.47, "PBEsol": -0.35}, "initial-state_part_in_r²SCAN_eV": 1.55, "final-state_part_in_r²SCAN_eV": -1.86}], "in_r²SCAN": {"bader_charge_without_and_with_the_hole_e": [-1.44, -1.29], "species'_gain_of_bader_electrons_with_the_hole": 0.41, "correction_for_the_hole's_images_already_included_eV": -0.04}}, {"line": "C 1s", "atom": "C3", "which_is": "C in SiMe3(NC4H8), bonded to 3 H and Si", "atoms_like_it_with_itself": 3, "bond_lengths_ang": {"H": [1.09, 1.09, 1.1], "Si": [1.87]}, "height_over_the_clean_face's_outermost_heavy_atom_ang": 2.8, "doubt": "With a hole in every cell the work function is under 2 eV, so the species probably draws too many electrons. In one such test, putting the holes twice as far apart cut those by 30%, and the line by 0.11 eV.", "binding_energy_eV": {"r²SCAN": 285.68, "RPBE": 285.56, "PBEsol": 285.51}, "shifts": [{"from": "free SiMe3(NC4H8)'s C bonded to 3 H and Si", "eV": {"r²SCAN": -1.18, "RPBE": -1.36, "PBEsol": -1.21}, "initial-state_part_in_r²SCAN_eV": 0.92, "final-state_part_in_r²SCAN_eV": -2.1}], "in_r²SCAN": {"bader_charge_without_and_with_the_hole_e": [-0.69, -1.48], "species'_gain_of_bader_electrons_with_the_hole": 0.55, "correction_for_the_hole's_images_already_included_eV": -0.01}}, {"line": "C 1s", "atom": "C4", "which_is": "C in SiMe3(NC4H8), bonded to 2 H, N and C", "atoms_like_it_with_itself": 2, "bond_lengths_ang": {"H": [1.09, 1.1], "N": [1.5], "C": [1.53]}, "height_over_the_clean_face's_outermost_heavy_atom_ang": 2.9, "doubt": "With a hole in every cell the work function is under 2 eV, so the species probably draws too many electrons. In one such test, putting the holes twice as far apart cut those by 30%, and the line by 0.11 eV.", "binding_energy_eV": {"r²SCAN": 287.16, "RPBE": 287.01, "PBEsol": 286.96}, "shifts": [{"from": "free SiMe3(NC4H8)'s C bonded to 2 H, N and C", "eV": {"r²SCAN": -1.15, "RPBE": -1.31, "PBEsol": -1.18}, "initial-state_part_in_r²SCAN_eV": 0.83, "final-state_part_in_r²SCAN_eV": -1.98}], "in_r²SCAN": {"bader_charge_without_and_with_the_hole_e": [0.36, -0.78], "species'_gain_of_bader_electrons_with_the_hole": 0.53, "range_of_the_like_atoms'_initial-state_shifts_from_this_one_eV": [0.0, 0.11], "correction_for_the_hole's_images_already_included_eV": -0.02}}, {"line": "C 1s", "atom": "C5", "which_is": "C in SiMe3(NC4H8), bonded to 2 H and 2 C", "atoms_like_it_with_itself": 2, "bond_lengths_ang": {"H": [1.09, 1.09], "C": [1.52, 1.53]}, "height_over_the_clean_face's_outermost_heavy_atom_ang": 3.4, "doubt": "With a hole in every cell the work function is under 2 eV, so the species probably draws too many electrons. In one such test, putting the holes twice as far apart cut those by 30%, and the line by 0.11 eV.", "binding_energy_eV": {"r²SCAN": 286.54, "RPBE": 286.41, "PBEsol": 286.38}, "shifts": [{"from": "free SiMe3(NC4H8)'s C bonded to 2 H and 2 C", "eV": {"r²SCAN": -1.15, "RPBE": -1.33, "PBEsol": -1.19}, "initial-state_part_in_r²SCAN_eV": 0.73, "final-state_part_in_r²SCAN_eV": -1.88}], "in_r²SCAN": {"bader_charge_without_and_with_the_hole_e": [0.06, -1.11], "species'_gain_of_bader_electrons_with_the_hole": 0.61, "correction_for_the_hole's_images_already_included_eV": -0.01}}, {"line": "Ti 2p3/2", "atom": "Ti6", "which_is": "surface Ti bonded to 5 N, and to N of the species", "atoms_like_it_with_itself": 1, "bond_lengths_ang": {"N": [2.07, 2.11, 2.12, 2.12, 2.13], "species N": [2.62]}, "height_over_the_clean_face's_outermost_heavy_atom_ang": -0.1, "binding_energy_eV": {"r²SCAN": 454.9, "RPBE": 454.9, "PBEsol": 454.9}, "shifts": [{"from": "the substrate's own line", "eV": {"r²SCAN": 0.18, "RPBE": 0.14, "PBEsol": 0.15}, "initial-state_part_in_r²SCAN_eV": 0.28, "final-state_part_in_r²SCAN_eV": -0.1}], "in_r²SCAN": {"bader_charge_without_and_with_the_hole_e": [1.85, 1.47], "correction_for_the_hole's_images_already_included_eV": 0.0}}], "agreement_of_the_functionals": {"shifts_whose_sign_they_agree_on": 7, "shifts_whose_sign_they_disagree_on": 0, "their_mean_span": "0.17 eV, or 16% of the shifts' mean size"}, "clean_face's_top_atoms'_binding_energies_in_r²SCAN_eV": ["N bonded to 5 Ti, 0.0 Å deep: 396.83", "Ti bonded to 5 N, 0.2 Å deep: 454.80", "N bonded to 6 Ti, 2.2 Å deep: 397.44", "Ti bonded to 6 N, 2.2 Å deep: 454.55"], "structure": {"about": "In Å, with z along the outward normal. The atoms with lines are numbered, and the rest of the species and the slab's nearest atoms follow.", "cell_ang": [[10.77, 0.0, 0.0], [0.0, 10.77, 0.0], [0.0, 0.0, 23.0]], "atoms": ["Si1 0.00 0.00 0.00", "N2 -0.22 1.59 -0.77", "C3 -1.40 -1.13 -0.52", "C4 0.86 2.54 -0.37", "C5 0.16 3.83 0.06", "Ti6 -0.17 1.30 -3.38", "H -1.05 -2.00 -1.09", "H -1.95 -1.52 0.34", "H -2.13 -0.57 -1.12", "C 1.74 -0.58 -0.40", "H 1.76 -1.52 -0.94", "H 2.26 0.18 -1.00", "H 2.34 -0.71 0.51", "C -0.14 0.18 1.87", "H 0.03 -0.80 2.33", "H 0.60 0.86 2.29", "H -1.13 0.51 2.17", "C -1.17 3.33 0.62", "C -1.51 2.22 -0.38", "H -1.03 2.91 1.62", "H -1.94 4.09 0.66", "H -0.01 4.47 -0.81", "H 0.75 4.40 0.79", "H 1.57 2.68 -1.19", "H 1.44 2.14 0.47", "H -2.22 1.49 0.01", "H -1.98 2.68 -1.25", "N -0.16 1.28 -5.45", "N -0.58 3.37 -3.34", "N -2.24 0.87 -3.33", "N 1.92 1.70 -3.34", "N 0.26 -0.79 -3.33", "Ti -2.66 2.94 -3.48", "Ti -1.82 -1.21 -3.46", "Ti 2.32 -0.38 -3.47", "Ti 1.50 3.78 -3.49", "N -1.40 7.49 -3.33", "N 2.74 -2.45 -3.33", "Ti 1.90 1.69 -5.47", "Ti -2.22 0.87 -5.47", "Ti -0.57 3.34 -5.48", "Ti 0.25 -0.77 -5.47", "Ti -0.99 5.43 -3.49", "N -3.89 -1.62 -3.32", "N 1.08 5.84 -3.32", "Ti 0.67 -2.87 -3.49", "N -6.37 0.04 -3.32", "N 3.57 4.18 -3.32", "N -3.06 5.01 -3.32", "Ti -4.31 0.46 -3.48", "Ti 3.99 2.11 -3.48"]}, "run_times": ["the ground state of a slab in VASP, in PBEsol and then RPBE and then r²SCAN (130 atoms): 3,011 s on 16 vCPUs (Intel Xeon).", "a core hole of a slab in VASP, in PBEsol and then RPBE and then r²SCAN, 6 runs (130 atoms): 2,517 to 4,571 s each on 16 vCPUs (AMD EPYC, Intel Xeon)."]}